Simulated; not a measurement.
{"formula": "Zr2TiNi3PdAs4", "space_group": "Pm", "property": "orbital make-up of the electronic states", "method": {"name": "r²SCAN, with Löwdin's projections of the states", "program": "our DFT code", "known_error": "In our tests on 61 crystals, our DFT code and VASP agreed within 0.05 eV on a centre and 1 point on a share nine times in ten, but another choice of orbitals often changes a share by 10 to 60% of itself, and typically moves a centre by 0.1 eV, or by 0.3 for an early metal's d and 0.7 for a metal's p."}, "notes": ["Our DFT code projects the states on free atoms' orbitals, made orthogonal by Löwdin's method, and our own script averages over energy, so counts and shares are approximate.", "A shell's centre is the mean energy of the middle 80% of its filled states, over all its element's atoms, and its marks are the means around their 10% and 90% points. Its count includes its share of the bonds, so a formally empty shell has one too.", "Energies are from the Fermi level, and states are counted down to −12 eV, or −17 for Zr 4d, Ti 3d, As 4s and As 4p. A shell may have gaps between its marks, so its centre is a mean and needn't be a level. Weight in a distant band can pull a mark far out, and the centre too.", "Densities of states are of both spins, and are converged to about 5%, except beside narrow peaks and in dips. Those at the Fermi level are averaged over about 0.1 eV, so beside a steep edge they take in its tail.", "The rest of the states lies in shells that aren't named, such as most elements' outer s, or in no orbital, as between the atoms. Most metals' empty p shells aren't projected on, so their neighbours' counts and shares take in part of that weight."], "values": {"filled_shells": {"Zr 4d": {"electrons_per_atom": 3.1, "centre_eV": -3.0, "lower_mark_eV": -7.7, "upper_mark_eV": -0.7}, "Ti 3d": {"electrons_per_atom": 3.0, "centre_eV": -2.34, "lower_mark_eV": -6.4, "upper_mark_eV": -0.6}, "Ni 3d": {"electrons_per_atom": 8.9, "centre_eV": -2.18, "lower_mark_eV": -4.0, "upper_mark_eV": -1.0}, "Pd 4d": {"electrons_per_atom": 9.2, "centre_eV": -3.89, "lower_mark_eV": -5.6, "upper_mark_eV": -1.8}, "As 4s": {"electrons_per_atom": 1.6, "centre_eV": -12.14, "lower_mark_eV": -13.0, "upper_mark_eV": -8.3}, "As 4p": {"electrons_per_atom": 3.8, "centre_eV": -4.31, "lower_mark_eV": -6.4, "upper_mark_eV": -1.4}}, "states_at_the_fermi_level_per_eV_per_atom": 0.15, "mean_states_per_eV_per_atom_in_ranges_from_the_fermi_level": {"−1.5 to 0 eV": 0.68, "−0.3 to 0 eV": 0.16, "0 to 0.3 eV": 0.5, "0 to 1.5 eV": 0.59}, "shares_at_the_fermi_level_percent": {"Ni 3d": 29, "Zr 4d": 25, "Ti 3d": 21, "As 4p": 15, "Pd 4d": 4, "As 4s": 1, "the rest": 4}, "states_at_the_fermi_level_per_eV_per_atom_of_its_element": {"Zr 4d": 0.2, "Ti 3d": 0.34, "Ni 3d": 0.16, "Pd 4d": 0.068, "As 4s": 0.004, "As 4p": 0.062}}, "structure": {"cell": {"a": 6.35, "b": 3.78, "c": 7.374, "beta": 90.9}, "sites": [["Zr", "1a", 0, 0, 0], ["Zr", "1b", 0.0683, 0.5, 0.3735], ["Ti", "1a", 0.5004, 0, 0.873], ["Ni", "1a", 0.3852, 0, 0.2494], ["Ni", "1b", 0.1785, 0.5, 0.7472], ["Ni", "1b", 0.6724, 0.5, 0.1297], ["Pd", "1a", 0.9017, 0, 0.624], ["As", "1a", 0.3131, 0, 0.5706], ["As", "1a", 0.7551, 0, 0.3055], ["As", "1b", 0.3038, 0.5, 0.0595], ["As", "1b", 0.7644, 0.5, 0.814]], "relaxed_in": "r²SCAN", "starting_structure": "a calculated one from the Open Quantum Materials Database"}, "ground_state": {"method": "r²SCAN", "program": "our DFT code", "energy_above_hull_meV_per_atom": 37, "magnetic_order": "none"}, "notes_on_the_results": {"notes": ["Within 1.5 eV of the Fermi level the density of states, per eV and atom and averaged over about 0.1 eV, is highest (1.05) at the lower end of that range. Within 1.5 eV of the Fermi level it is lowest (0.12) at −0.05 eV."]}, "run_times": {"this_property": ["Our DFT code, r²SCAN single point with density of states (11 atoms, 270 k-points, 1,683-point k-mesh for the density of states): 77 s on 16 vCPUs (AMD EPYC)."]}}